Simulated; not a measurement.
{"subject": "A step of wet etching: the Si–N bond of SiF₃–NHSiH₃, attacked in water by HF₂⁻ with NH₄⁺, with 3 further water molecules", "context": "The cluster is a free molecule that stands for one site of silicon nitride, with no lattice to hold it. The etchant is met in buffered HF. Clusters and etchants are crossed systematically, so this needn't be a workable etch, and one step's rate isn't a film's etch rate.", "cluster_smiles": "F[Si:1](F)(F)[NH:2][SiH3]", "etchant_smiles": "[F-:3].F.[NH4+]", "numbered_atoms": "1 is the centre, 2 leaves it, and 3 or an atom like it attacks. Protons on N, O, S and halogens are free to move, so the names are of the starting forms.", "total_charge": 0, "method": {"search": "A learned potential (OrbMol-v2), with a correction for the solvent that we fitted to DFT, searched at random for the complexes, intermediates and saddles, with protons passing directly or by way of the other molecules. It kept only paths on which the named etchant breaks the named bond, though a water may bind the centre too, and which leave the cluster's other bonds whole. So an attack by another of the molecules, on another bond or on a capping group may be faster. Most of that search ran on a quicker network that we taught to copy the potential, which then refined the lowest. All structures are closed shells, so no path by way of radicals, or of the solid's own electrons and holes, was searched.", "structures_and_vibrations": "B3LYP-D4 in PySCF, in a C-PCM continuum of water with SMD's radii (but at least 2 Å for metals), then converged the lowest candidates, followed each saddle downhill to both its ends by relaxations in short steps, and gave the vibrations, by differences of its forces. Its basis is def2-SVP on H to F, and def2-TZVP on heavier atoms without the main groups' f functions, with diffuse functions on N, chalcogens and halogens. Every structure, vibration and energy here is from DFT or beyond. ", "energies": "Final energies are single points by PySCF, in the def2-TZVPD basis with density fitting, in SMD's continuum of water at 25 °C, with SMD18's radii for Br and I and at least 2 Å for each metal. Elements past Kr have def2's scalar-relativistic core potentials, and there is no other relativity, no spin–orbit coupling and no counterpoise correction. The second continuum is C-PCM, with 1.2 times the van der Waals radii (1.32 Å for H, and at least 2.4 Å for metals) and no surface tensions. The values in a vacuum are on the same structures. There most ions with two or more negative charges don't bind their last electrons, which only the basis holds in. CCSD(T) is a composite estimate of its basis limit in a vacuum, with ωB97M-V's solvation energy added: Hartree–Fock in quadruple zeta, MP2's correlation extrapolated from triple and quadruple zeta (both by PySCF), and Psi4's DLPNO-CCSD(T) less its local MP2 in triple zeta, with its normal cut-offs, but for a tight one on pairs and looser ones on triples. The bases are jun-cc-pV(n+d)Z for H, B to F and Al to Cl, cc-pwCVnZ for the d block, and aug-cc-pwCVnZ less its highest diffuse shell for the heavier p block, with core potentials from Cu on. The d block's outer cores and the heavier p block's d shells are correlated, and other cores are frozen. On 14 small reactions of ours, the local approximation was 0.014 eV (0.6% of their mean size) from canonical CCSD(T) on average, and at most 0.04 eV (3%), and bound every complex a little too weakly.", "charges_and_bond_orders": "Charges, Wiberg's bond orders (both in intrinsic atomic orbitals) and frontier levels are ωB97M-V's in SMD. Atoms are numbered by their lines in that point's own structure, and angles are in degrees.", "free_energies": "A free energy adds to each method's energy the zero-point and thermal terms of a rigid rotor and harmonic oscillator, with Grimme's free-rotor entropy for soft modes, at 1 mol/L. Each state is the lowest arrangement that was found for it, with no symmetry number or entropy of conformers, so values are for one bond. Changes of conformer and of hydrogen bonds, the moves of protons away from an intermediate's centre or within the reactants' and products' complexes, and a metal's uptake of water are all taken to be fast.", "barriers_and_rates": "The barrier is the largest rise in free energy along the path, from the separate reactants, their complex, or any intermediate that is reached before that rise's top. B3LYP-D4, with estimated thermal terms, judges which minima off the path are so reached. But where such a minimum seemed deep enough to raise the barrier, and its way in lay within about 30 kJ/mol of that top, ωB97M-V at 25 °C settles it for all methods. Every method's barrier is along the path that is lowest by ωB97M-V, which needn't be its own lowest. Rates are Eyring's, with no tunnelling or recrossing. The continuum is that of pure water at 25 °C at every temperature, which is a rough stand-in for a hot or concentrated bath, and its own entropy is counted in the energy. Bringing molecules together costs a gas's entropy here, so a barrier from the separate reactants probably grows too fast with temperature, by roughly 15 kJ/mol in 100 K, and these rates give no reliable activation energy."}, "known_errors": "These calculations missed their check against measurements, in every method. On 31 measured rates of molecules in water, ωB97M-V's barriers are 13 kJ/mol (17%) off on average, which is over a hundredfold in rate. It orders 49 of 53 clearly different pairs of molecules' rates rightly, but its differences are about as far off as the measured ones are large. Against 19 etch rates of Si, Ge and their compounds, each taken as one site's barrier, it's 27 kJ/mol (30%) off, and orders only 16 of 21 clear pairs rightly, so it doesn't predict selectivities. Its 22 activation energies are 30 kJ/mol (51%) too low on average. No molecule tested an oxidation, fluoride's attack on Si, or any bond of Si or Ge but Si–O, and nothing tested HfO₂, ZrO₂, a low-k film or any III–V compound but AlN. For Si–N bonds, ωB97M-V's barriers are 38 kJ/mol (40%) too low on average against six etch rates of silicon nitride, and they wrongly make it faster than silica in dilute HF. In our own tests, three new searches in place of the one, with an earlier and less thorough way of following them up, moved 102 barriers by 4 kJ/mol (6%) on average, 13 of them by over 10, and by at most 26. Converging and vibrating the structures again in a triple-zeta basis on every atom moved 21 smaller cases' barriers by 1.2 kJ/mol (1.4%) on average, and by at most 4. The forces leave out the grid's response. Adding it, on a finer grid, moved 34 structures' free energies by 0.3 kJ/mol on average (0.4% of a typical barrier), and by at most 3.", "separate_reactants": {"about": "The zero of every level is the cluster alone at 1 mol/L, and the etchant together with its waters at 1 mol/L, each in the continuum. That leaves out the coming together of HF₂⁻ and NH₄⁺ from a dilute bath, whose free energy is +11 kJ/mol by ωB97M-V at 1 mol/L, from three waters round each.", "cluster": {"centre": "Si2", "centre's_charge": 2.09, "centre's_neighbours": [{"atoms": "Si2–N5", "group": "NH(Si), which leaves", "length_ang": 1.665, "bond_order": 0.86, "charge": -1.22, "hydrogen_bonds_accepted": 0}, {"atoms": "Si2–F1", "group": "F", "length_ang": 1.595, "bond_order": 0.65, "charge": -0.57, "hydrogen_bonds_accepted": 0, "angle_from_the_leaving_atom": 115}, {"atoms": "Si2–F3", "group": "F", "length_ang": 1.59, "bond_order": 0.65, "charge": -0.57, "hydrogen_bonds_accepted": 0, "angle_from_the_leaving_atom": 111}, {"atoms": "Si2–F4", "group": "F", "length_ang": 1.592, "bond_order": 0.65, "charge": -0.57, "hydrogen_bonds_accepted": 0, "angle_from_the_leaving_atom": 113}], "highest_filled_eV": -10.574, "lowest_empty_eV": 0.729, "imaginary_modes_counted_as_real_per_cm": ["52i"]}, "etchant_with_its_waters": {"molecules": "HF₂⁻ + NH₄⁺ + 3 H₂O", "highest_filled_eV": -11.541}}, "mechanism": "associative: the centre takes a new group, and the bond breaks afterwards", "lowest_path_found": [{"point": "the reactants' complex", "molecules": "Si₂H₄NF₃ + HF₂⁻ + NH₄⁺ + 3 H₂O", "free_energy_at_25_C_kJ_per_mol": {"ωB97M-V": 26.0, "PBE0-D3(BJ)": 23.6, "r²SCAN-D4": 23.1, "LC-ωPBE-D3(BJ)": 24.7, "ωB97M-V in C-PCM": 29.6}, "energy_without_thermal_terms_by_ωB97M-V_kJ_per_mol": -27.0, "centre": "Si2", "centre's_charge": 2.07, "centre's_neighbours": [{"atoms": "Si2–N5", "group": "NH(Si), which leaves", "length_ang": 1.66, "bond_order": 0.88, "charge": -1.23, "hydrogen_bonds_accepted": 0}, {"atoms": "Si2–F1", "group": "F", "length_ang": 1.593, "bond_order": 0.65, "charge": -0.57, "hydrogen_bonds_accepted": 0, "angle_from_the_leaving_atom": 111}, {"atoms": "Si2–F3", "group": "F", "length_ang": 1.596, "bond_order": 0.64, "charge": -0.57, "hydrogen_bonds_accepted": 0, "angle_from_the_leaving_atom": 115}, {"atoms": "Si2–F4", "group": "F", "length_ang": 1.594, "bond_order": 0.65, "charge": -0.57, "hydrogen_bonds_accepted": 0, "angle_from_the_leaving_atom": 114}]}, {"point": "saddle 1", "what": "Between the two ends of its descents, Si2–F7 forms.", "unstable_mode_per_cm": "29i", "that_mode_mostly_changes": ["Si2–F7"], "free_energy_at_25_C_kJ_per_mol": {"ωB97M-V": 29.9, "PBE0-D3(BJ)": 27.6, "r²SCAN-D4": 27.4, "LC-ωPBE-D3(BJ)": 27.6, "ωB97M-V in C-PCM": 34.4}, "energy_without_thermal_terms_by_ωB97M-V_kJ_per_mol": -25.5, "centre": "Si2", "centre's_charge": 2.07, "centre's_neighbours": [{"atoms": "Si2–N5", "group": "NH(Si), which leaves", "length_ang": 1.662, "bond_order": 0.86, "charge": -1.22, "hydrogen_bonds_accepted": 0}, {"atoms": "Si2–F1", "group": "F", "length_ang": 1.594, "bond_order": 0.65, "charge": -0.57, "hydrogen_bonds_accepted": 0, "angle_from_the_leaving_atom": 111}, {"atoms": "Si2–F3", "group": "F", "length_ang": 1.595, "bond_order": 0.65, "charge": -0.57, "hydrogen_bonds_accepted": 0, "angle_from_the_leaving_atom": 115}, {"atoms": "Si2–F4", "group": "F", "length_ang": 1.594, "bond_order": 0.65, "charge": -0.57, "hydrogen_bonds_accepted": 0, "angle_from_the_leaving_atom": 115}, {"atoms": "Si2–F7", "group": "F", "length_ang": 3.26, "bond_order": 0, "charge": -0.62, "hydrogen_bonds_accepted": 4, "angle_from_the_leaving_atom": 61}]}, {"point": "intermediate 1", "what": "an adduct", "molecules": "Si₂H₄NF₄⁻ + HF + NH₄⁺ + 3 H₂O", "free_energy_at_25_C_kJ_per_mol": {"ωB97M-V": -17.0, "PBE0-D3(BJ)": -14.5, "r²SCAN-D4": -21.1, "LC-ωPBE-D3(BJ)": -15.3, "ωB97M-V in C-PCM": -12.9}, "energy_without_thermal_terms_by_ωB97M-V_kJ_per_mol": -81.3, "centre": "Si2", "centre's_charge": 2.0, "centre's_neighbours": [{"atoms": "Si2–N5", "group": "NH(Si), which leaves", "length_ang": 1.728, "bond_order": 0.75, "charge": -1.19, "hydrogen_bonds_accepted": 1}, {"atoms": "Si2–F1", "group": "F", "length_ang": 1.688, "bond_order": 0.53, "charge": -0.65, "hydrogen_bonds_accepted": 0, "angle_from_the_leaving_atom": 93}, {"atoms": "Si2–F3", "group": "F", "length_ang": 1.643, "bond_order": 0.58, "charge": -0.6, "hydrogen_bonds_accepted": 0, "angle_from_the_leaving_atom": 122}, {"atoms": "Si2–F4", "group": "F", "length_ang": 1.636, "bond_order": 0.6, "charge": -0.6, "hydrogen_bonds_accepted": 0, "angle_from_the_leaving_atom": 124}, {"atoms": "Si2–F8", "group": "F", "length_ang": 1.734, "bond_order": 0.46, "charge": -0.61, "hydrogen_bonds_accepted": 1, "angle_from_the_leaving_atom": 89}]}, {"point": "saddle 2", "what": "Between the two ends of its descents, H17 moves from O10 to N5 and H22 moves from F7 to O10.", "unstable_mode_per_cm": "997i", "that_mode_mostly_changes": ["N5–H17", "O10–H17"], "free_energy_at_25_C_kJ_per_mol": {"ωB97M-V": 9.8, "PBE0-D3(BJ)": 6.1, "r²SCAN-D4": -3.8, "LC-ωPBE-D3(BJ)": 8.3, "ωB97M-V in C-PCM": 18.5}, "energy_without_thermal_terms_by_ωB97M-V_kJ_per_mol": -55.8, "centre": "Si2", "centre's_charge": 2.03, "centre's_neighbours": [{"atoms": "Si2–N5", "group": "NH₂(Si), which leaves", "length_ang": 1.781, "bond_order": 0.64, "charge": -1.08, "hydrogen_bonds_accepted": 0}, {"atoms": "Si2–F1", "group": "F", "length_ang": 1.64, "bond_order": 0.6, "charge": -0.58, "hydrogen_bonds_accepted": 1, "angle_from_the_leaving_atom": 121}, {"atoms": "Si2–F3", "group": "F", "length_ang": 1.697, "bond_order": 0.51, "charge": -0.62, "hydrogen_bonds_accepted": 1, "angle_from_the_leaving_atom": 91}, {"atoms": "Si2–F4", "group": "F", "length_ang": 1.687, "bond_order": 0.52, "charge": -0.63, "hydrogen_bonds_accepted": 0, "angle_from_the_leaving_atom": 90}, {"atoms": "Si2–F8", "group": "F", "length_ang": 1.627, "bond_order": 0.62, "charge": -0.59, "hydrogen_bonds_accepted": 0, "angle_from_the_leaving_atom": 121}], "other_changing_bonds": [{"atoms": "N5–H17", "length_ang": 1.282, "bond_order": 0.44}, {"atoms": "F7–H22", "length_ang": 1.491, "bond_order": 0.18}, {"atoms": "O10–H17", "length_ang": 1.244, "bond_order": 0.4}, {"atoms": "O10–H22", "length_ang": 1.022, "bond_order": 0.67}]}, {"point": "intermediate 2", "what": "an adduct", "molecules": "Si₂H₅NF₄ + F⁻ + NH₄⁺ + 3 H₂O", "free_energy_at_25_C_kJ_per_mol": {"ωB97M-V": -6.4, "PBE0-D3(BJ)": -5.6, "r²SCAN-D4": -12.1, "LC-ωPBE-D3(BJ)": -7.2, "ωB97M-V in C-PCM": -3.2}, "energy_without_thermal_terms_by_ωB97M-V_kJ_per_mol": -73.1, "centre": "Si2", "centre's_charge": 2.05, "centre's_neighbours": [{"atoms": "Si2–N5", "group": "NH₂(Si), which leaves", "length_ang": 1.818, "bond_order": 0.57, "charge": -1.0, "hydrogen_bonds_accepted": 0}, {"atoms": "Si2–F1", "group": "F", "length_ang": 1.625, "bond_order": 0.62, "charge": -0.59, "hydrogen_bonds_accepted": 0, "angle_from_the_leaving_atom": 120}, {"atoms": "Si2–F3", "group": "F", "length_ang": 1.626, "bond_order": 0.62, "charge": -0.59, "hydrogen_bonds_accepted": 0, "angle_from_the_leaving_atom": 120}, {"atoms": "Si2–F4", "group": "F", "length_ang": 1.682, "bond_order": 0.52, "charge": -0.63, "hydrogen_bonds_accepted": 0, "angle_from_the_leaving_atom": 88}, {"atoms": "Si2–F8", "group": "F", "length_ang": 1.682, "bond_order": 0.53, "charge": -0.63, "hydrogen_bonds_accepted": 0, "angle_from_the_leaving_atom": 90}]}, {"point": "saddle 3", "what": "Between the two ends of its descents, Si2–O11 forms.", "unstable_mode_per_cm": "78i", "that_mode_mostly_changes": ["Si2–O11"], "free_energy_at_25_C_kJ_per_mol": {"ωB97M-V": -10.0, "PBE0-D3(BJ)": -1.8, "r²SCAN-D4": -13.8, "LC-ωPBE-D3(BJ)": -6.7, "ωB97M-V in C-PCM": -0.6}, "energy_without_thermal_terms_by_ωB97M-V_kJ_per_mol": -80.9, "note": "By ωB97M-V, with the thermal terms, it lies under a neighbouring minimum, and so is no barrier from that side.", "centre": "Si2", "centre's_charge": 2.05, "centre's_neighbours": [{"atoms": "Si2–N5", "group": "NH₂(Si), which leaves", "length_ang": 1.908, "bond_order": 0.49, "charge": -0.96, "hydrogen_bonds_accepted": 0}, {"atoms": "Si2–F1", "group": "F", "length_ang": 1.656, "bond_order": 0.58, "charge": -0.61, "hydrogen_bonds_accepted": 0, "angle_from_the_leaving_atom": 172}, {"atoms": "Si2–F3", "group": "F", "length_ang": 1.636, "bond_order": 0.59, "charge": -0.6, "hydrogen_bonds_accepted": 0, "angle_from_the_leaving_atom": 87}, {"atoms": "Si2–F4", "group": "F", "length_ang": 1.62, "bond_order": 0.6, "charge": -0.6, "hydrogen_bonds_accepted": 0, "angle_from_the_leaving_atom": 93}, {"atoms": "Si2–F7", "group": "F", "length_ang": 1.638, "bond_order": 0.58, "charge": -0.59, "hydrogen_bonds_accepted": 0, "angle_from_the_leaving_atom": 87}, {"atoms": "Si2–O11", "group": "OH₂", "length_ang": 3.21, "bond_order": 0.04, "charge": -0.83, "hydrogen_bonds_accepted": 0, "angle_from_the_leaving_atom": 83}]}, {"point": "intermediate 3", "what": "an adduct", "molecules": "Si₂H₇NOF₄ + F⁻ + NH₄⁺ + 2 H₂O", "free_energy_at_25_C_kJ_per_mol": {"ωB97M-V": -55.2, "PBE0-D3(BJ)": -45.2, "r²SCAN-D4": -61.0, "LC-ωPBE-D3(BJ)": -54.7, "ωB97M-V in C-PCM": -49.9}, "energy_without_thermal_terms_by_ωB97M-V_kJ_per_mol": -135.7, "centre": "Si2", "centre's_charge": 1.97, "centre's_neighbours": [{"atoms": "Si2–N5", "group": "NH₂(Si), which leaves", "length_ang": 1.959, "bond_order": 0.43, "charge": -0.94, "hydrogen_bonds_accepted": 0}, {"atoms": "Si2–F1", "group": "F", "length_ang": 1.678, "bond_order": 0.53, "charge": -0.64, "hydrogen_bonds_accepted": 0, "angle_from_the_leaving_atom": 89}, {"atoms": "Si2–F3", "group": "F", "length_ang": 1.696, "bond_order": 0.52, "charge": -0.61, "hydrogen_bonds_accepted": 1, "angle_from_the_leaving_atom": 179}, {"atoms": "Si2–F4", "group": "F", "length_ang": 1.69, "bond_order": 0.5, "charge": -0.63, "hydrogen_bonds_accepted": 0, "angle_from_the_leaving_atom": 89}, {"atoms": "Si2–F7", "group": "F", "length_ang": 1.679, "bond_order": 0.52, "charge": -0.64, "hydrogen_bonds_accepted": 0, "angle_from_the_leaving_atom": 88}, {"atoms": "Si2–O11", "group": "OH₂", "length_ang": 1.828, "bond_order": 0.45, "charge": -0.74, "hydrogen_bonds_accepted": 0, "angle_from_the_leaving_atom": 87}], "imaginary_modes_counted_as_real_per_cm": ["25i"]}, {"point": "saddle 4", "what": "Between the two ends of its descents, H20 moves from O10 to F8 and H23 moves from O11 to O10.", "unstable_mode_per_cm": "483i", "that_mode_mostly_changes": ["O11–H23", "O10–H23"], "free_energy_at_25_C_kJ_per_mol": {"ωB97M-V": -39.0, "PBE0-D3(BJ)": -34.1, "r²SCAN-D4": -48.4, "LC-ωPBE-D3(BJ)": -42.8, "ωB97M-V in C-PCM": -34.3}, "energy_without_thermal_terms_by_ωB97M-V_kJ_per_mol": -107.1, "centre": "Si2", "centre's_charge": 1.96, "centre's_neighbours": [{"atoms": "Si2–N5", "group": "NH₂(Si), which leaves", "length_ang": 1.978, "bond_order": 0.41, "charge": -0.94, "hydrogen_bonds_accepted": 0}, {"atoms": "Si2–F1", "group": "F", "length_ang": 1.692, "bond_order": 0.51, "charge": -0.65, "hydrogen_bonds_accepted": 0, "angle_from_the_leaving_atom": 88}, {"atoms": "Si2–F3", "group": "F", "length_ang": 1.705, "bond_order": 0.51, "charge": -0.61, "hydrogen_bonds_accepted": 1, "angle_from_the_leaving_atom": 178}, {"atoms": "Si2–F4", "group": "F", "length_ang": 1.696, "bond_order": 0.49, "charge": -0.63, "hydrogen_bonds_accepted": 0, "angle_from_the_leaving_atom": 89}, {"atoms": "Si2–F7", "group": "F", "length_ang": 1.692, "bond_order": 0.52, "charge": -0.64, "hydrogen_bonds_accepted": 0, "angle_from_the_leaving_atom": 87}, {"atoms": "Si2–O11", "group": "OH", "length_ang": 1.77, "bond_order": 0.52, "charge": -0.82, "hydrogen_bonds_accepted": 1, "angle_from_the_leaving_atom": 88}], "other_changing_bonds": [{"atoms": "F8–H20", "length_ang": 1.3, "bond_order": 0.28}, {"atoms": "O10–H20", "length_ang": 1.088, "bond_order": 0.56}, {"atoms": "O10–H23", "length_ang": 1.153, "bond_order": 0.48}, {"atoms": "O11–H23", "length_ang": 1.268, "bond_order": 0.36}]}, {"point": "intermediate 4", "what": "an adduct", "molecules": "Si₂H₆NOF₄⁻ + HF + NH₄⁺ + 2 H₂O", "free_energy_at_25_C_kJ_per_mol": {"ωB97M-V": -55.3, "PBE0-D3(BJ)": -43.3, "r²SCAN-D4": -57.7, "LC-ωPBE-D3(BJ)": -53.0, "ωB97M-V in C-PCM": -50.6}, "energy_without_thermal_terms_by_ωB97M-V_kJ_per_mol": -128.4, "centre": "Si2", "centre's_charge": 1.96, "centre's_neighbours": [{"atoms": "Si2–N5", "group": "NH₂(Si), which leaves", "length_ang": 1.97, "bond_order": 0.42, "charge": -0.94, "hydrogen_bonds_accepted": 0}, {"atoms": "Si2–F1", "group": "F", "length_ang": 1.71, "bond_order": 0.5, "charge": -0.61, "hydrogen_bonds_accepted": 1, "angle_from_the_leaving_atom": 87}, {"atoms": "Si2–F3", "group": "F", "length_ang": 1.693, "bond_order": 0.5, "charge": -0.63, "hydrogen_bonds_accepted": 0, "angle_from_the_leaving_atom": 89}, {"atoms": "Si2–F4", "group": "F", "length_ang": 1.682, "bond_order": 0.51, "charge": -0.64, "hydrogen_bonds_accepted": 0, "angle_from_the_leaving_atom": 88}, {"atoms": "Si2–F7", "group": "F", "length_ang": 1.701, "bond_order": 0.51, "charge": -0.61, "hydrogen_bonds_accepted": 1, "angle_from_the_leaving_atom": 178}, {"atoms": "Si2–O11", "group": "OH", "length_ang": 1.772, "bond_order": 0.52, "charge": -0.82, "hydrogen_bonds_accepted": 1, "angle_from_the_leaving_atom": 89}], "imaginary_modes_counted_as_real_per_cm": ["29i"]}, {"point": "saddle 5", "what": "Between the two ends of its descents, Si2–N5 breaks.", "unstable_mode_per_cm": "63i", "that_mode_mostly_changes": ["Si2–N5"], "free_energy_at_25_C_kJ_per_mol": {"ωB97M-V": -21.8, "PBE0-D3(BJ)": -13.1, "r²SCAN-D4": -26.8, "LC-ωPBE-D3(BJ)": -17.1, "ωB97M-V in C-PCM": -13.2}, "energy_without_thermal_terms_by_ωB97M-V_kJ_per_mol": -87.4, "centre": "Si2", "centre's_charge": 2.04, "centre's_neighbours": [{"atoms": "Si2–N5", "group": "NH₂(Si), which leaves", "length_ang": 3.166, "bond_order": 0.04, "charge": -1.01, "hydrogen_bonds_accepted": 0}, {"atoms": "Si2–F1", "group": "F", "length_ang": 1.68, "bond_order": 0.54, "charge": -0.63, "hydrogen_bonds_accepted": 0, "angle_from_the_leaving_atom": 85}, {"atoms": "Si2–F3", "group": "F", "length_ang": 1.631, "bond_order": 0.59, "charge": -0.61, "hydrogen_bonds_accepted": 0, "angle_from_the_leaving_atom": 176}, {"atoms": "Si2–F4", "group": "F", "length_ang": 1.703, "bond_order": 0.5, "charge": -0.61, "hydrogen_bonds_accepted": 1, "angle_from_the_leaving_atom": 87}, {"atoms": "Si2–F7", "group": "F", "length_ang": 1.655, "bond_order": 0.57, "charge": -0.58, "hydrogen_bonds_accepted": 1, "angle_from_the_leaving_atom": 70}, {"atoms": "Si2–O11", "group": "OH", "length_ang": 1.676, "bond_order": 0.68, "charge": -0.88, "hydrogen_bonds_accepted": 1, "angle_from_the_leaving_atom": 73}]}, {"point": "the products' complex", "molecules": "SiHOF₅²⁻ + SiH₆N⁺ + NH₄⁺ + 2 H₂O", "free_energy_at_25_C_kJ_per_mol": {"ωB97M-V": -76.7, "PBE0-D3(BJ)": -62.2, "r²SCAN-D4": -80.2, "LC-ωPBE-D3(BJ)": -71.9, "ωB97M-V in C-PCM": -69.8}, "energy_without_thermal_terms_by_ωB97M-V_kJ_per_mol": -154.1, "centre": "Si2", "centre's_charge": 1.98, "centre's_neighbours": [{"atoms": "Si2–N5", "group": "NH₃(Si), which leaves", "length_ang": 3.781, "bond_order": 0, "charge": -0.8, "hydrogen_bonds_accepted": 0}, {"atoms": "Si2–F1", "group": "F", "length_ang": 1.732, "bond_order": 0.46, "charge": -0.62, "hydrogen_bonds_accepted": 1}, {"atoms": "Si2–F3", "group": "F", "length_ang": 1.735, "bond_order": 0.47, "charge": -0.62, "hydrogen_bonds_accepted": 1}, {"atoms": "Si2–F4", "group": "F", "length_ang": 1.7, "bond_order": 0.51, "charge": -0.66, "hydrogen_bonds_accepted": 0}, {"atoms": "Si2–F7", "group": "F", "length_ang": 1.7, "bond_order": 0.52, "charge": -0.65, "hydrogen_bonds_accepted": 0}, {"atoms": "Si2–F8", "group": "F", "length_ang": 1.707, "bond_order": 0.5, "charge": -0.66, "hydrogen_bonds_accepted": 0}, {"atoms": "Si2–O11", "group": "OH", "length_ang": 1.778, "bond_order": 0.52, "charge": -0.85, "hydrogen_bonds_accepted": 2}]}], "barrier": {"at_25_C_kJ_per_mol": {"ωB97M-V": 33.6, "PBE0-D3(BJ)": 32.1, "r²SCAN-D4": 34.2, "LC-ωPBE-D3(BJ)": 37.6, "ωB97M-V in C-PCM": 37.5}, "range_over_the_methods_kJ_per_mol": 5.5, "that_range_as_percent_of_ωB97M-V's_barrier": 16, "by_ωB97M-V_it_runs": "from intermediate 4 to saddle 5", "its_parts_by_ωB97M-V_kJ_per_mol": {"energy_in_a_vacuum": 79.2, "the_continuum": -38.1, "zero_point_energy": -5.2, "thermal_enthalpy": 0.6, "minus_T_times_entropy": -2.9}, "the_same_rise_by_the_structures'_B3LYP-D4_kJ_per_mol": 34.3}, "rates": [{"celsius": 25, "barrier_by_ωB97M-V_kJ_per_mol": 33.6, "log10_of_the_rate_per_second_with_1_mol_per_L_of_etchant_with_its_parts_together": {"ωB97M-V": 6.9, "PBE0-D3(BJ)": 7.2, "r²SCAN-D4": 6.8, "LC-ωPBE-D3(BJ)": 6.2, "ωB97M-V in C-PCM": 6.2}}, {"celsius": 80, "barrier_by_ωB97M-V_kJ_per_mol": 39.4, "log10_of_the_rate_per_second_with_1_mol_per_L_of_etchant_with_its_parts_together": {"ωB97M-V": 7.0, "PBE0-D3(BJ)": 7.4, "r²SCAN-D4": 7.4, "LC-ωPBE-D3(BJ)": 7.4, "ωB97M-V in C-PCM": 6.4}}], "another_path": {"mechanism": "associative: the centre takes a new group, and the bond breaks afterwards", "points": ["the reactants' complex", "saddle 1", "intermediate 1", "saddle 2", "intermediate 2", {"point": "saddle 6", "what": "Between the two ends of its descents, Si2–F7 forms.", "unstable_mode_per_cm": "88i", "that_mode_mostly_changes": ["Si2–F7"], "free_energy_at_25_C_kJ_per_mol": {"ωB97M-V": -0.6, "PBE0-D3(BJ)": 5.5, "r²SCAN-D4": -4.9, "LC-ωPBE-D3(BJ)": 0.4, "ωB97M-V in C-PCM": 3.3}, "energy_without_thermal_terms_by_ωB97M-V_kJ_per_mol": -64.4, "centre": "Si2", "centre's_charge": 2.03, "centre's_neighbours": [{"atoms": "Si2–N5", "group": "NH₂(Si), which leaves", "length_ang": 1.855, "bond_order": 0.54, "charge": -0.98, "hydrogen_bonds_accepted": 0}, {"atoms": "Si2–F1", "group": "F", "length_ang": 1.662, "bond_order": 0.56, "charge": -0.62, "hydrogen_bonds_accepted": 0, "angle_from_the_leaving_atom": 88}, {"atoms": "Si2–F3", "group": "F", "length_ang": 1.638, "bond_order": 0.61, "charge": -0.59, "hydrogen_bonds_accepted": 0, "angle_from_the_leaving_atom": 143}, {"atoms": "Si2–F4", "group": "F", "length_ang": 1.619, "bond_order": 0.61, "charge": -0.6, "hydrogen_bonds_accepted": 0, "angle_from_the_leaving_atom": 108}, {"atoms": "Si2–F7", "group": "F", "length_ang": 2.872, "bond_order": 0.06, "charge": -0.69, "hydrogen_bonds_accepted": 3, "angle_from_the_leaving_atom": 63}, {"atoms": "Si2–F8", "group": "F", "length_ang": 1.685, "bond_order": 0.52, "charge": -0.61, "hydrogen_bonds_accepted": 0, "angle_from_the_leaving_atom": 87}], "other_imaginary_modes_counted_as_real_per_cm": ["8i"]}, {"point": "intermediate 5", "what": "an adduct", "molecules": "Si₂H₅NF₅⁻ + NH₄⁺ + 3 H₂O", "free_energy_at_25_C_kJ_per_mol": {"ωB97M-V": -85.8, "PBE0-D3(BJ)": -69.9, "r²SCAN-D4": -84.6, "LC-ωPBE-D3(BJ)": -79.3, "ωB97M-V in C-PCM": -77.8}, "energy_without_thermal_terms_by_ωB97M-V_kJ_per_mol": -161.5, "centre": "Si2", "centre's_charge": 1.99, "centre's_neighbours": [{"atoms": "Si2–N5", "group": "NH₂(Si), which leaves", "length_ang": 1.963, "bond_order": 0.43, "charge": -0.94, "hydrogen_bonds_accepted": 0}, {"atoms": "Si2–F1", "group": "F", "length_ang": 1.696, "bond_order": 0.5, "charge": -0.64, "hydrogen_bonds_accepted": 0, "angle_from_the_leaving_atom": 88}, {"atoms": "Si2–F3", "group": "F", "length_ang": 1.679, "bond_order": 0.54, "charge": -0.64, "hydrogen_bonds_accepted": 0, "angle_from_the_leaving_atom": 180}, {"atoms": "Si2–F4", "group": "F", "length_ang": 1.691, "bond_order": 0.51, "charge": -0.65, "hydrogen_bonds_accepted": 0, "angle_from_the_leaving_atom": 88}, {"atoms": "Si2–F7", "group": "F", "length_ang": 1.713, "bond_order": 0.48, "charge": -0.61, "hydrogen_bonds_accepted": 1, "angle_from_the_leaving_atom": 88}, {"atoms": "Si2–F8", "group": "F", "length_ang": 1.717, "bond_order": 0.48, "charge": -0.62, "hydrogen_bonds_accepted": 1, "angle_from_the_leaving_atom": 88}]}, {"point": "held point 1", "what": "No lower saddle was found for this part, in which Si2–N5 breaks. In its place this is the structure relaxed with Si2–N5 held apart, from which DFT falls to the bonded side when it's let go.", "force_left_on_that_bond_eV_per_ang": 0.07, "free_energy_at_25_C_kJ_per_mol": {"ωB97M-V": -51.8, "PBE0-D3(BJ)": -37.8, "r²SCAN-D4": -51.5, "LC-ωPBE-D3(BJ)": -41.2, "ωB97M-V in C-PCM": -46.5}, "energy_without_thermal_terms_by_ωB97M-V_kJ_per_mol": -105.4, "centre": "Si2", "centre's_charge": 2.09, "centre's_neighbours": [{"atoms": "Si2–N5", "group": "NH₂(Si), which leaves", "length_ang": 3.418, "bond_order": 0.03, "charge": -1.03, "hydrogen_bonds_accepted": 0}, {"atoms": "Si2–F1", "group": "F", "length_ang": 1.631, "bond_order": 0.6, "charge": -0.6, "hydrogen_bonds_accepted": 0, "angle_from_the_leaving_atom": 69}, {"atoms": "Si2–F3", "group": "F", "length_ang": 1.621, "bond_order": 0.6, "charge": -0.6, "hydrogen_bonds_accepted": 0, "angle_from_the_leaving_atom": 177}, {"atoms": "Si2–F4", "group": "F", "length_ang": 1.635, "bond_order": 0.59, "charge": -0.6, "hydrogen_bonds_accepted": 0, "angle_from_the_leaving_atom": 69}, {"atoms": "Si2–F7", "group": "F", "length_ang": 1.689, "bond_order": 0.52, "charge": -0.61, "hydrogen_bonds_accepted": 1, "angle_from_the_leaving_atom": 90}, {"atoms": "Si2–F8", "group": "F", "length_ang": 1.689, "bond_order": 0.53, "charge": -0.61, "hydrogen_bonds_accepted": 1, "angle_from_the_leaving_atom": 83}], "other_imaginary_modes_counted_as_real_per_cm": ["17i"]}, "the products' complex"], "barrier_at_25_C_kJ_per_mol": {"ωB97M-V": 34.1, "PBE0-D3(BJ)": 32.2, "r²SCAN-D4": 33.1, "LC-ωPBE-D3(BJ)": 38.0, "ωB97M-V in C-PCM": 34.4}}, "net_reaction": {"about": "That bond's reaction with the neutral reagent, between separate molecules in the continuum with no explicit water, each at 1 mol/L but for water, which is pure. Against eight measured equilibria, ωB97M-V's net reactions are 28 kJ/mol (109%) too favourable for the four in which HF replaces a borate's OH, and 6 (47%) off on average for the rest. Against the NBS tables (Wagman et al., J. Phys. Chem. Ref. Data 11, Suppl. 2, 1982), ωB97M-V in SMD hydrates a lone HF 14 kJ/mol (43%) too weakly, and a water 4 kJ/mol (16%) too strongly, which by itself makes the side with HF too high.", "smiles": "F + F[Si](F)(F)N[SiH3] >> F[Si](F)(F)F + N[SiH3]", "free_energy_at_25_C_kJ_per_mol": {"ωB97M-V": -42.2, "PBE0-D3(BJ)": -39.2, "r²SCAN-D4": -49.1, "LC-ωPBE-D3(BJ)": -36.0, "CCSD(T)": -45.0, "ωB97M-V in C-PCM": -45.2}, "energy_without_thermal_terms_by_ωB97M-V_kJ_per_mol": -36.1}, "other_saddles_or_held_points": {"about": "These are the structures' own B3LYP-D4 energies, with no thermal terms, above the reactants' complex. None is on the paths above.", "list": [{"between": ["the products' complex", "intermediate 3"], "is_a_saddle": true, "energy_kJ_per_mol": -29.1, "changing_bonds_ang": ["Si–N 3.30", "F–H 1.26", "O–H 1.10"]}, {"between": ["intermediate 5", "intermediate 1"], "is_a_saddle": true, "energy_kJ_per_mol": -6.9, "changing_bonds_ang": ["Si–F 2.80", "F–H 1.56"]}, {"between": ["intermediate 3", "intermediate 1"], "is_a_saddle": true, "energy_kJ_per_mol": -4.3, "changing_bonds_ang": ["Si–O 2.91", "N–H 1.44", "F–H 1.05"]}]}, "starts_in_the_search": 9308, "doubts": ["Some of these results are doubtful; see the notes after them."], "series": ["Si–NHSiH₃, with NH₂ or F on the centre, in which what changes is the number of F groups on the centre", "Si–NHSiH₃, with OH or F on the centre, in which what changes is the number of F groups on the centre", "SiF–NHSiH₃, with F or NHSiH₃ on the centre, in which what changes is the number of NHSiH₃ groups on the centre", "SiF₃ bound to N, in which what changes is the group that leaves", "SiF₃ bound to SiH₃ through a bridge, in which what changes is the bridge", "SiF₃–NHSiH₃ with each etchant"], "structures_ang": {"the separate cluster": ["F -2.493 -0.786 0.443", "Si -0.960 -1.150 0.191", "F -0.866 -1.523 -1.352", "F -0.737 -2.488 1.025", "N 0.131 0.044 0.590", "Si 0.981 1.204 -0.412", "H 0.312 0.137 1.595", "H 0.671 2.580 0.040", "H 0.517 0.998 -1.800", "H 2.444 0.985 -0.320"], "the reactants' complex": ["F 0.292 -0.839 -3.693", "Si 0.810 -0.352 -2.268", "F 1.247 -1.682 -1.500", "F 2.188 0.407 -2.527", "N -0.341 0.566 -1.502", "Si -2.005 0.908 -1.908", "F 0.248 1.811 0.958", "F 0.155 4.143 0.620", "N 1.441 -2.214 1.417", "O -1.309 -2.069 0.904", "O 2.437 0.343 0.878", "O -1.761 0.404 1.951", "H 1.578 -2.478 2.398", "H -2.174 0.758 -3.371", "H -2.942 -0.013 -1.219", "H -2.304 2.296 -1.486", "H 0.195 3.147 0.764", "H 1.852 -1.263 1.245", "H 0.413 -2.197 1.198", "H -0.054 0.990 -0.600", "H 1.909 -2.904 0.821", "H -1.533 -1.160 1.233", "H -1.501 -2.048 -0.046", "H 1.667 0.958 0.972", "H 3.110 0.676 1.490", "H -1.036 0.982 1.605", "H -2.583 0.831 1.667"], "saddle 1": ["F -1.076 -0.559 -3.675", "Si -1.097 0.292 -2.328", "F -1.337 1.803 -2.778", "F -2.446 -0.103 -1.576", "N 0.286 0.029 -1.444", "Si 1.771 -0.815 -1.802", "F -0.691 1.837 0.514", "F -1.449 3.978 -0.108", "N -0.713 -2.101 1.184", "O 1.701 1.572 1.623", "O 1.796 -1.136 1.951", "O -2.282 0.143 1.740", "H -0.768 -2.376 0.198", "H 1.815 -2.144 -1.144", "H 1.852 -0.999 -3.268", "H 2.908 -0.002 -1.314", "H -1.125 3.058 0.152", "H -0.968 -2.905 1.767", "H -1.375 -1.305 1.367", "H 0.251 0.543 -0.552", "H 0.263 -1.791 1.417", "H 2.341 1.900 0.973", "H 0.815 1.742 1.217", "H 1.823 -0.156 1.803", "H 2.587 -1.487 1.515", "H -1.740 0.830 1.274", "H -3.143 0.154 1.296"], "intermediate 1": ["F -2.459 0.694 -2.234", "Si -2.037 0.550 -0.606", "F -0.651 1.387 -0.888", "F -3.306 1.489 -0.175", "N -2.091 -1.176 -0.659", "Si -2.134 -2.252 0.714", "F 3.359 1.159 -1.157", "F -1.591 0.470 1.068", "N 1.598 2.781 0.294", "O 2.379 -0.716 -0.076", "O 0.593 -1.807 -1.756", "O 0.970 0.530 1.896", "H 1.413 2.099 1.060", "H -0.830 -2.287 1.418", "H -2.417 -3.607 0.177", "H -3.192 -1.909 1.696", "H 0.009 0.452 1.708", "H -2.502 -1.558 -1.512", "H 1.926 3.676 0.671", "H 0.642 -2.775 -1.805", "H 2.316 2.367 -0.334", "H 1.713 -1.147 -0.681", "H 2.929 0.301 -0.693", "H -0.309 -1.616 -1.413", "H 0.728 2.917 -0.233", "H 1.084 0.323 2.836", "H 1.861 -0.347 0.685"], "saddle 2": ["F 2.139 -0.028 1.378", "Si 1.426 -1.344 0.707", "F 0.096 -1.110 1.734", "F 2.770 -1.541 -0.293", "N 0.377 -1.182 -0.723", "Si 0.799 -1.997 -2.257", "F -2.368 1.342 -0.495", "F 1.703 -2.793 1.393", "N -1.160 1.484 1.865", "O -0.007 1.236 -1.328", "O 1.284 2.574 0.661", "O -2.534 -1.284 -0.385", "H -0.618 -1.366 -0.482", "H -0.451 -2.023 -3.050", "H 1.263 -3.379 -2.009", "H 1.826 -1.208 -2.964", "H 0.247 0.060 -1.015", "H -0.816 0.530 2.051", "H -1.754 1.465 0.989", "H -1.694 1.831 2.667", "H -0.343 2.091 1.686", "H -0.988 1.340 -1.059", "H 0.502 1.818 -0.706", "H 1.909 1.900 0.980", "H 1.797 3.392 0.569", "H -2.548 -0.291 -0.412", "H -2.853 -1.516 0.499"], "intermediate 2": ["F 3.210 0.323 2.053", "Si 1.731 -0.242 1.687", "F 1.329 -1.771 2.067", "F 1.144 0.295 3.170", "N 0.517 0.841 0.875", "Si 0.258 2.516 1.529", "F -1.807 -0.239 0.978", "F 2.286 -0.752 0.184", "N 0.598 -1.839 -1.870", "O -1.443 -2.572 -0.108", "O 0.120 0.928 -2.020", "O -2.465 1.053 -1.205", "H 0.666 0.890 -0.151", "H -0.708 2.431 2.637", "H 1.564 3.048 1.963", "H -0.286 3.297 0.400", "H 0.425 -0.831 -2.086", "H -0.161 -2.185 -1.229", "H 0.621 -2.394 -2.731", "H -0.458 0.349 0.952", "H 1.499 -1.906 -1.382", "H -1.154 -3.189 0.581", "H -1.605 -1.707 0.362", "H 0.355 1.560 -2.715", "H -0.850 1.046 -1.846", "H -3.079 0.516 -1.728", "H -2.308 0.536 -0.369"], "saddle 3": ["F 1.613 3.301 1.306", "Si 1.350 1.947 0.387", "F 0.803 1.150 1.707", "F 2.916 1.613 0.137", "N 0.779 0.439 -0.633", "Si 1.028 0.435 -2.424", "F 0.759 2.879 -0.824", "F -1.865 -0.094 -0.075", "N -1.004 -1.086 2.250", "O 1.008 -2.254 0.578", "O -1.806 2.431 0.713", "O -1.230 -2.491 -0.996", "H -0.246 0.295 -0.457", "H 1.064 -0.980 -2.848", "H -0.119 1.139 -3.027", "H 2.307 1.105 -2.723", "H -1.463 -0.659 1.401", "H -1.647 -1.721 2.732", "H -0.173 -1.609 1.908", "H 1.194 -0.414 -0.217", "H -0.704 -0.346 2.893", "H 0.292 -2.497 -0.061", "H 1.577 -3.034 0.652", "H -1.870 2.980 -0.082", "H -1.922 1.505 0.389", "H -1.094 -2.446 -1.954", "H -1.544 -1.588 -0.733"], "intermediate 3": ["F 2.521 -1.023 1.706", "Si 1.103 -0.353 1.109", "F 1.941 0.763 0.145", "F 1.050 -1.460 -0.167", "N 0.093 -1.626 2.203", "Si -0.456 -3.168 1.433", "F 0.992 0.739 2.379", "F -1.147 0.143 -1.859", "N 1.378 0.332 -2.601", "O -1.757 2.703 -1.846", "O -0.509 0.276 0.519", "O -1.190 2.786 0.816", "H -0.721 -1.128 2.584", "H 0.737 -3.942 1.047", "H -1.222 -3.900 2.467", "H -1.333 -2.832 0.298", "H 1.827 0.546 -1.695", "H 1.562 1.086 -3.271", "H 0.669 -1.839 3.026", "H 1.758 -0.546 -2.970", "H 0.337 0.235 -2.424", "H -1.590 1.727 -1.926", "H -2.692 2.825 -2.068", "H -0.773 0.148 -0.472", "H -0.724 1.237 0.741", "H -1.421 2.896 -0.143", "H -0.435 3.376 0.969"], "saddle 4": ["F 2.192 0.265 -0.559", "Si 0.779 -0.465 -1.136", "F 0.212 1.009 -1.778", "F -0.625 -1.279 -1.630", "N 1.474 -2.181 -0.438", "Si 0.429 -3.640 -0.613", "F 1.535 -0.850 -2.600", "F -2.981 2.260 0.604", "N -0.539 3.073 -0.035", "O -2.397 -0.051 0.740", "O -0.002 -0.199 0.430", "O 1.038 1.806 2.051", "H 2.381 -2.348 -0.889", "H -0.821 -3.413 0.133", "H 0.219 -3.897 -2.049", "H 1.173 -4.770 -0.008", "H -0.441 4.055 -0.306", "H 0.067 2.862 0.778", "H 1.699 -2.036 0.553", "H -2.695 0.993 0.666", "H -0.247 2.454 -0.811", "H -2.841 -0.537 0.026", "H -1.260 -0.129 0.566", "H -1.542 2.847 0.216", "H 0.438 0.446 1.027", "H 0.751 1.826 2.978", "H 2.003 1.899 2.083"], "intermediate 4": ["F 0.647 1.929 0.010", "Si 0.799 0.308 -0.512", "F 2.270 0.674 -1.265", "F -0.709 -0.056 0.139", "N -0.128 0.848 -2.163", "Si 0.875 1.206 -3.622", "F 1.595 -0.104 0.934", "F -0.168 -3.172 -0.048", "N -0.236 -0.290 3.040", "O -1.679 -2.562 2.138", "O 0.880 -1.347 -1.139", "O -0.968 2.370 2.229", "H -0.708 1.666 -1.937", "H 1.697 0.021 -3.925", "H 1.669 2.418 -3.351", "H -0.071 1.461 -4.733", "H 0.598 -0.326 2.431", "H -0.688 0.633 2.874", "H 0.033 -0.380 4.024", "H -0.803 0.106 -2.383", "H -0.870 -1.075 2.765", "H -1.175 -2.787 1.324", "H -2.585 -2.398 1.834", "H 1.750 -1.606 -1.474", "H 0.304 -2.349 -0.530", "H -0.453 2.279 1.401", "H -1.878 2.534 1.939"], "saddle 5": ["F -0.558 -3.051 -0.410", "Si -1.424 -1.651 -0.076", "F -2.850 -2.423 0.103", "F -2.099 -0.129 0.284", "N 1.394 -0.211 -0.188", "Si 2.595 -1.431 0.004", "F -0.728 -1.625 1.425", "F 0.188 3.040 -0.171", "N -1.085 1.607 -2.253", "O -0.914 1.911 1.622", "O -1.222 -1.102 -1.647", "O 0.551 0.214 3.140", "H 1.378 0.317 -1.058", "H 2.300 -2.199 1.238", "H 2.547 -2.322 -1.182", "H 4.000 -0.936 0.122", "H -1.118 0.582 -2.023", "H -2.041 1.972 -2.324", "H 1.193 0.410 0.594", "H -0.260 2.554 0.640", "H -0.612 1.744 -3.153", "H -0.291 1.412 2.214", "H -1.429 1.204 1.175", "H -0.576 2.131 -1.513", "H -0.695 -1.686 -2.211", "H 0.241 -0.551 2.619", "H 1.514 0.219 3.030"], "the products' complex": ["F -1.218 -0.618 -0.285", "Si -0.255 -2.051 -0.434", "F 0.072 -1.638 -2.087", "F 0.739 -3.422 -0.585", "N 1.088 1.454 -0.894", "Si -0.347 2.441 -0.362", "F -1.616 -2.920 -0.966", "F -0.640 -2.458 1.179", "N -1.805 -0.130 2.387", "O 0.629 0.558 -3.524", "O 1.124 -1.067 0.107", "O 0.978 -0.144 2.642", "H 1.985 1.903 -0.670", "H -0.551 2.172 1.071", "H 0.033 3.849 -0.596", "H -1.484 2.038 -1.203", "H 1.070 1.287 -1.929", "H 1.972 -1.506 -0.048", "H -2.255 -0.889 2.907", "H -1.833 -0.338 1.371", "H -2.283 0.754 2.588", "H 1.385 0.377 -4.102", "H 0.420 -0.303 -3.095", "H 1.112 0.476 -0.465", "H 1.084 -0.492 1.715", "H 1.387 0.735 2.630", "H -0.790 -0.068 2.647"], "saddle 6": ["F 2.109 0.016 0.307", "Si 1.088 1.219 0.825", "F 1.720 2.227 -0.301", "F 1.821 1.485 2.244", "N -0.206 -0.084 1.087", "Si -1.580 0.222 2.225", "F -0.487 0.483 -1.460", "F -0.142 2.345 1.074", "N -1.646 2.791 -1.412", "O 0.903 -2.651 1.568", "O 0.970 -1.282 -2.675", "O 1.717 -3.268 -0.966", "H -0.574 -0.161 0.106", "H -2.591 1.033 1.524", "H -2.119 -1.113 2.562", "H -1.051 0.888 3.430", "H -1.320 3.417 -2.155", "H -1.196 1.822 -1.509", "H -2.668 2.721 -1.458", "H 0.236 -1.014 1.285", "H -1.373 3.176 -0.500", "H 1.198 -2.912 0.658", "H 0.217 -3.293 1.804", "H 0.451 -1.623 -3.417", "H 0.390 -0.597 -2.238", "H 2.684 -3.303 -1.018", "H 1.451 -2.544 -1.591"], "intermediate 5": ["F 1.745 -2.132 1.618", "Si 0.921 -0.652 1.538", "F 1.459 -0.203 3.064", "F 0.058 0.790 1.349", "N 0.293 -1.180 -0.246", "Si 1.205 -2.451 -1.134", "F 2.283 0.060 0.781", "F -0.479 -1.401 2.190", "N -2.188 1.768 -0.099", "O -2.912 -0.614 1.240", "O -0.038 1.254 -1.855", "O 2.195 2.313 -0.728", "H -2.471 0.883 0.385", "H 0.918 -3.759 -0.518", "H 0.698 -2.437 -2.528", "H 2.640 -2.119 -1.127", "H 2.997 2.348 -1.271", "H 0.225 -0.330 -0.838", "H -1.828 2.424 0.601", "H 0.790 1.722 -1.579", "H -1.433 1.578 -0.797", "H -2.089 -0.907 1.687", "H 2.312 1.528 -0.149", "H -0.064 1.288 -2.823", "H -2.999 2.187 -0.566", "H -0.682 -1.486 -0.146", "H -3.554 -0.474 1.953"], "held point 1": ["F 1.568 -1.809 1.905", "Si 1.065 -0.283 2.182", "F 1.548 0.234 3.640", "F 0.215 0.871 1.396", "N -0.116 -1.434 -0.812", "Si 1.189 -2.352 -1.448", "F 2.454 0.280 1.402", "F -0.394 -0.902 2.766", "N -2.192 1.752 -0.047", "O -2.715 -0.711 1.248", "O -0.183 1.472 -1.984", "O 2.364 1.665 -1.006", "H -2.394 0.833 0.414", "H 1.322 -3.593 -0.646", "H 1.046 -2.765 -2.877", "H 2.439 -1.555 -1.365", "H 2.982 1.199 -1.589", "H -0.343 -0.530 -1.225", "H -1.890 2.423 0.667", "H 0.746 1.573 -1.655", "H -1.433 1.649 -0.764", "H -1.939 -0.829 1.832", "H 2.405 1.175 -0.160", "H -0.267 2.089 -2.726", "H -3.042 2.107 -0.495", "H -0.960 -1.909 -0.498", "H -3.474 -0.652 1.848"]}, "notes_on_the_results": {"doubts": ["For saddle 1: the surface is so flat that the vibrations don't confirm it as a saddle."]}, "run_times": ["search by a learned potential (OrbMol-v2) plus a model of solvation (27 atoms): 1,085 s on 32 vCPUs (AMD EPYC).", "convergence of saddles, with the descents to their ends, by B3LYP-D4 in C-PCM water, in PySCF, 10 runs (27 atoms): 473 to 1,098 s each on 8 vCPUs (AMD EPYC, Intel Xeon).", "relaxation of the lowest candidates by B3LYP-D4 in C-PCM water, in PySCF, 7 runs (27 atoms): 290 to 583 s each on 8 vCPUs (AMD EPYC, Intel Xeon).", "vibrations by B3LYP-D4 in C-PCM water, in PySCF, 16 runs (17 to 27 atoms): 160 to 1,509 s each on 16 vCPUs (AMD EPYC, Intel Xeon).", "def2-TZVPD single points in PySCF, in four functionals in SMD water, and in ωB97M-V also in C-PCM and a vacuum, 23 runs (2 to 27 atoms): 11 to 1,110 s each on 4 vCPUs (AMD EPYC, Intel Xeon).", "search by a learned potential (OrbMol-v2) plus a model of solvation, 4 runs (2 to 10 atoms): 11 to 213 s each on 4 vCPUs (AMD EPYC, Intel Xeon).", "relaxation of the lowest candidates by B3LYP-D4 in C-PCM water, in PySCF, 7 runs (2 to 17 atoms): 12 to 290 s each on 4 vCPUs (AMD EPYC, Intel Xeon).", "vibrations by B3LYP-D4 in C-PCM water, in PySCF, 4 runs (2 to 10 atoms): 7 to 110 s each on 4 vCPUs (AMD EPYC).", "search by a learned potential (OrbMol-v2) plus a model of solvation, 2 runs (17 atoms): 312 to 483 s each on 16 vCPUs (AMD EPYC)."]}